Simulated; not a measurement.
{"property": "core-level binding energies and their shifts (XPS)", "surface": "Mo(110), with half a layer of O in threefold hollows (2×1)", "species": "ZnEt2 (diethylzinc), after a reaction on the surface. It is split into C2H5Zn (bonded to the surface's Mo) and C2H5 (bonded to the surface's Mo). Within the adsorbate 1 Zn–C bond opened.", "structure_from": "r²SCAN+rVV10 in our DFT code relaxed it, after a search with a learned potential. That search was for the whole adsorbate and met this product on the way, so other products may lie lower, and the barrier to it wasn't calculated. In that functional it lies at -1.91 eV from the clean slab and the free adsorbate.", "series": ["Core levels of the products of the adsorption of ZnEt2 on metals with adsorbed O, changing the metal, with its usual cover of O", "Core levels of the products of the adsorption of ZnEt2 on the metals, nitrides and oxides that meet in selective deposition, changing the surface"], "slab": "The slab was cut from the bulk crystal, with 4 atomic layers. The lowest 2 are held at the bulk's places. Here its cell has 64 Mo, 8 O, Zn, 4 C and 10 H in all, on 1.12 nm², which makes 0.89 of the added species per nm². The pattern of O is borrowed from W(110).", "definition": "A binding energy is the energy that takes one electron out of that atom's core shell, with the other electrons relaxed and the nuclei held, as in the main line of an X-ray photoelectron spectrum (XPS). It counts from the Fermi level. For a shift from a gas, the clean face's work function is added. A shift is this line less the other, so that a positive one is a higher binding energy. Its initial-state part is the change in the depth of the shell's Kohn–Sham level without a hole, and its final-state part is the rest, which is negative where the hole is better screened. Satellites, multiplets and vibrations are left out.", "method": "Plane-wave PAW DFT in VASP 6.6.1, in r²SCAN, RPBE and PBEsol, all on that one structure, with a cutoff of 450 eV, real-space projectors, Gaussian smearing of 0.15 eV, a Γ-centred 3×3 mesh, and the Coulomb kernel cut off across the vacuum. The PAW files are Mo_sv, O, Zn, C and H. Each energy is the difference of two self-consistent total energies, with and without the hole (ΔSCF). The hole is spherical and has no spin, and the rest of the core is frozen. The runs have no spin. The electron goes to the Fermi level. Our own classical correction, for a charge and its mirror image with the calculated dipole, takes out the repulsion of the hole's periodic images. Charges are Bader's, from critic2, and count the hole's own. They're only a rough guide to a shift, since a hole makes its atom's basin swell, and the border between two atoms of one element moves easily. So a species' gain of Bader electrons overstates what the hole draws from the slab, most of all where its atom is bonded to the surface. A bond here is a distance within about 0.4 Å of the sum of two covalent radii.", "scale": "The calculation gives only differences, so each functional is made to match one measured line of each element, which no shift depends on: Zn 2p3/2 at 1021.8 eV from the Fermi level in zinc (as given by the X-Ray Data Booklet); C 1s at 290.84 eV in CH4 gas (as given by Wang and Chong, 2025); Mo 3d5/2 at 227.9 eV from the Fermi level in molybdenum (as given by the X-Ray Data Booklet).", "known_errors": "Our lab check was on faces of metals, clean and with atoms or small molecules. r²SCAN missed 19 measured shifts of the substrate's own top atoms by 0.07 eV on average, or 20% of their mean size (RPBE by 0.06 eV and PBEsol by 0.06 eV), and by 0.1 at most, and had the right sign in 15 of the 15 of 0.2 eV or more. It missed 34 binding energies by 0.20 eV on average, or 0.05% (RPBE by 0.26 eV and PBEsol by 0.27 eV), and by 0.7 at most. In a change of those from one species or surface to another it missed by 0.29 eV, or 23% of the changes' mean size. That met our own marks. It had no case like this one, with such a species on this sort of substrate, so these values' errors may be larger. The scale of Zn is set in a metallic crystal, and carries over to other materials less well. On such scales r²SCAN's binding energies of gases were off from measurements by -0.1 to +0.1 eV for Sn, -1.2 to -0.3 eV for Ti, -1.1 to -0.3 eV for Cr, +0.3 to +0.4 eV for Fe and +0.2 to +0.9 eV for Co (at most 0.3%), and no other element was tested. A distance between such a line and another element's has that error too, and shifts between like compounds should be surer. On the molecules by which we chose the PAW files, r²SCAN's shifts differed on average from those of all-electron PySCF, whose whole core relaxes, by 0.14 eV for Zn (6%; 3 molecules; 0.29 eV in the final-state part alone), 0.05 eV for C (1%; 10 molecules; 0.03 eV in the final-state part alone) and 0.17 eV for Mo (3%; 4 molecules; 0.04 eV in the final-state part alone). In tests on Al, Cu or Ru, a line moved by 0.02 eV on average and 0.07 at most with the holes twice as far apart, at the same coverage (6 holes, in PBEsol); by 0.01 eV on average and 0.02 at most with a finer k-mesh (6 holes, in PBEsol); by 0.04 eV on average and 0.14 at most with a cutoff of 600 eV and exact projectors (6 holes, in r²SCAN). At the top of a tall species the holes' distance moved one by 0.11 eV. No thicker slab of a metal was tested. No shift of a surface species from a free molecule was checked against measurements, and such a one also has the error of the face's vacuum level. The lines are for this coverage, and include the field of the species in the other cells. In three PBEsol tests outside metals, a quarter of the coverage moved a line by 0.14 to 0.37 eV, or 14 to 27% of the species' change to the vacuum level. A line also depends on its structure: bonds 0.02 Å shorter moved one molecule's Hf 4f by 0.22 eV.", "substrate": {"about": "Its own lines are of a hole in a supercell of 64 atoms of the bulk crystal, at the slab's calculated lattice. The scales' crystals have lattices of their own, so even a pure metal's line can differ a little from the one that sets its scale.", "binding_energy_eV": {"Mo 3d5/2": {"r²SCAN": 227.9, "RPBE": 227.9, "PBEsol": 227.9}}, "clean_face's_work_function_eV": {"r²SCAN": 5.09, "RPBE": 4.9, "PBEsol": 5.16}, "work_function_with_the_species_in_r²SCAN_eV": 4.72}, "lines": [{"line": "Zn 2p3/2", "atom": "Zn1", "which_is": "Zn in C2H5Zn, bonded to C, and to 3 Mo of the surface", "atoms_like_it_with_itself": 1, "bond_lengths_ang": {"C": [1.95], "surface Mo": [2.74, 2.78, 2.86]}, "height_over_the_clean_face's_outermost_heavy_atom_ang": 1.1, "binding_energy_eV": {"r²SCAN": 1021.39, "RPBE": 1021.39, "PBEsol": 1021.36}, "shifts": [{"from": "free ZnEt2's Zn bonded to 2 C", "eV": {"r²SCAN": -1.93, "RPBE": -1.98, "PBEsol": -1.85}, "initial-state_part_in_r²SCAN_eV": 1.08, "final-state_part_in_r²SCAN_eV": -3.01}], "in_r²SCAN": {"bader_charge_without_and_with_the_hole_e": [0.43, 0.66], "species'_gain_of_bader_electrons_with_the_hole": 0.81, "correction_for_the_hole's_images_already_included_eV": -0.01}}, {"line": "C 1s", "atom": "C2", "which_is": "C in C2H5, bonded to 2 H and C, and to 2 Mo of the surface", "atoms_like_it_with_itself": 1, "bond_lengths_ang": {"H": [1.1, 1.1], "C": [1.53], "surface Mo": [2.26, 2.48]}, "height_over_the_clean_face's_outermost_heavy_atom_ang": 0.9, "binding_energy_eV": {"r²SCAN": 283.46, "RPBE": 283.55, "PBEsol": 283.65}, "shifts": [{"from": "free ZnEt2's C bonded to 2 H, C and Zn", "eV": {"r²SCAN": -0.9, "RPBE": -0.98, "PBEsol": -0.81}, "initial-state_part_in_r²SCAN_eV": 1.81, "final-state_part_in_r²SCAN_eV": -2.71}], "in_r²SCAN": {"bader_charge_without_and_with_the_hole_e": [-0.42, -1.2], "species'_gain_of_bader_electrons_with_the_hole": 0.62, "correction_for_the_hole's_images_already_included_eV": -0.01}}, {"line": "C 1s", "atom": "C3", "which_is": "C in C2H5Zn, bonded to 2 H, C and Zn", "atoms_like_it_with_itself": 1, "bond_lengths_ang": {"H": [1.09, 1.09], "C": [1.53], "Zn": [1.95]}, "height_over_the_clean_face's_outermost_heavy_atom_ang": 3.0, "binding_energy_eV": {"r²SCAN": 283.11, "RPBE": 283.25, "PBEsol": 283.3}, "shifts": [{"from": "free ZnEt2's C bonded to 2 H, C and Zn", "eV": {"r²SCAN": -1.25, "RPBE": -1.28, "PBEsol": -1.16}, "initial-state_part_in_r²SCAN_eV": 0.85, "final-state_part_in_r²SCAN_eV": -2.1}], "in_r²SCAN": {"bader_charge_without_and_with_the_hole_e": [-0.29, -1.12], "species'_gain_of_bader_electrons_with_the_hole": 0.65, "correction_for_the_hole's_images_already_included_eV": -0.18}}, {"line": "C 1s", "atom": "C4", "which_is": "C in C2H5, bonded to 3 H and C", "atoms_like_it_with_itself": 1, "bond_lengths_ang": {"H": [1.09, 1.09, 1.1], "C": [1.53]}, "height_over_the_clean_face's_outermost_heavy_atom_ang": 1.8, "binding_energy_eV": {"r²SCAN": 284.09, "RPBE": 284.15, "PBEsol": 284.12}, "shifts": [{"from": "free ZnEt2's C bonded to 3 H and C", "eV": {"r²SCAN": -1.18, "RPBE": -1.27, "PBEsol": -1.13}, "initial-state_part_in_r²SCAN_eV": 1.11, "final-state_part_in_r²SCAN_eV": -2.29}], "in_r²SCAN": {"bader_charge_without_and_with_the_hole_e": [-0.02, -1.13], "species'_gain_of_bader_electrons_with_the_hole": 0.5, "correction_for_the_hole's_images_already_included_eV": -0.06}}, {"line": "C 1s", "atom": "C5", "which_is": "C in C2H5Zn, bonded to 3 H and C", "atoms_like_it_with_itself": 1, "bond_lengths_ang": {"H": [1.09, 1.09, 1.1], "C": [1.53]}, "height_over_the_clean_face's_outermost_heavy_atom_ang": 3.3, "binding_energy_eV": {"r²SCAN": 284.19, "RPBE": 284.32, "PBEsol": 284.25}, "shifts": [{"from": "free ZnEt2's C bonded to 3 H and C", "eV": {"r²SCAN": -1.09, "RPBE": -1.11, "PBEsol": -1.0}, "initial-state_part_in_r²SCAN_eV": 0.49, "final-state_part_in_r²SCAN_eV": -1.58}], "in_r²SCAN": {"bader_charge_without_and_with_the_hole_e": [0.08, -1.09], "species'_gain_of_bader_electrons_with_the_hole": 0.49, "correction_for_the_hole's_images_already_included_eV": -0.28}}, {"line": "Mo 3d5/2", "atom": "Mo6", "which_is": "surface Mo bonded to O and 10 Mo, and to Zn of the species", "atoms_like_it_with_itself": 2, "bond_lengths_ang": {"O": [2.06], "Mo": "2.61 to 3.20", "species Zn": [2.86]}, "height_over_the_clean_face's_outermost_heavy_atom_ang": -1.2, "binding_energy_eV": {"r²SCAN": 227.91, "RPBE": 227.88, "PBEsol": 227.88}, "shifts": [{"from": "the substrate's own line", "eV": {"r²SCAN": 0.02, "RPBE": -0.02, "PBEsol": -0.01}, "initial-state_part_in_r²SCAN_eV": 0.12, "final-state_part_in_r²SCAN_eV": -0.1}], "in_r²SCAN": {"bader_charge_without_and_with_the_hole_e": [0.32, -0.12], "range_of_the_like_atoms'_initial-state_shifts_from_this_one_eV": [0.0, 0.1], "correction_for_the_hole's_images_already_included_eV": 0.0}}, {"line": "Mo 3d5/2", "atom": "Mo7", "which_is": "surface Mo bonded to O and 10 Mo, and to C of the species", "atoms_like_it_with_itself": 1, "bond_lengths_ang": {"O": [2.07], "Mo": "2.57 to 3.26", "species C": [2.26]}, "height_over_the_clean_face's_outermost_heavy_atom_ang": -1.0, "binding_energy_eV": {"r²SCAN": 228.15, "RPBE": 228.1, "PBEsol": 228.09}, "shifts": [{"from": "the substrate's own line", "eV": {"r²SCAN": 0.25, "RPBE": 0.2, "PBEsol": 0.2}, "initial-state_part_in_r²SCAN_eV": 0.3, "final-state_part_in_r²SCAN_eV": -0.05}], "in_r²SCAN": {"bader_charge_without_and_with_the_hole_e": [0.6, 0.14], "correction_for_the_hole's_images_already_included_eV": 0.0}}, {"line": "Mo 3d5/2", "atom": "Mo8", "which_is": "surface Mo bonded to 2 O and 10 Mo, and to C of the species", "atoms_like_it_with_itself": 1, "bond_lengths_ang": {"O": [2.06, 2.09], "Mo": "2.57 to 3.19", "species C": [2.48]}, "height_over_the_clean_face's_outermost_heavy_atom_ang": -1.1, "binding_energy_eV": {"r²SCAN": 228.37, "RPBE": 228.32, "PBEsol": 228.32}, "shifts": [{"from": "the substrate's own line", "eV": {"r²SCAN": 0.47, "RPBE": 0.43, "PBEsol": 0.43}, "initial-state_part_in_r²SCAN_eV": 0.54, "final-state_part_in_r²SCAN_eV": -0.07}], "in_r²SCAN": {"bader_charge_without_and_with_the_hole_e": [0.73, 0.27], "correction_for_the_hole's_images_already_included_eV": 0.0}}, {"line": "Mo 3d5/2", "atom": "Mo9", "which_is": "surface Mo bonded to 2 O and 10 Mo, and to Zn of the species", "atoms_like_it_with_itself": 1, "bond_lengths_ang": {"O": [2.05, 2.06], "Mo": "2.61 to 3.19", "species Zn": [2.78]}, "height_over_the_clean_face's_outermost_heavy_atom_ang": -1.1, "binding_energy_eV": {"r²SCAN": 228.23, "RPBE": 228.18, "PBEsol": 228.18}, "shifts": [{"from": "the substrate's own line", "eV": {"r²SCAN": 0.34, "RPBE": 0.29, "PBEsol": 0.28}, "initial-state_part_in_r²SCAN_eV": 0.4, "final-state_part_in_r²SCAN_eV": -0.06}], "in_r²SCAN": {"bader_charge_without_and_with_the_hole_e": [0.59, 0.12], "correction_for_the_hole's_images_already_included_eV": 0.0}}], "agreement_of_the_functionals": {"shifts_whose_sign_they_agree_on": 8, "shifts_whose_sign_they_disagree_on": 0, "other_shifts_within_0.1_eV_of_zero_in_one_or_more": 1, "their_mean_span": "0.09 eV, or 11% of the shifts' mean size"}, "clean_face's_top_atoms'_binding_energies_in_r²SCAN_eV": ["Mo bonded to 2 O and 10 Mo, 1.1 Å deep: 228.29", "Mo bonded to O and 10 Mo, 1.2 Å deep: 228.05", "Mo bonded to 14 Mo, 3.4 Å deep: 228.01"], "structure": {"about": "In Å, with z along the outward normal. The atoms with lines are numbered, and the rest of the species and the slab's nearest atoms follow.", "cell_ang": [[10.891, 0.0, 0.0], [-3.63, 10.268, 0.0], [0.0, 0.0, 23.0]], "atoms": ["Zn1 0.00 0.00 0.00", "C2 -1.66 4.58 -0.20", "C3 0.21 0.33 1.91", "C4 -1.07 3.55 0.76", "C5 1.55 1.00 2.21", "Mo6 0.35 1.68 -2.29", "Mo7 -0.55 4.15 -2.13", "Mo8 -3.12 4.13 -2.16", "Mo9 -1.33 -1.04 -2.20", "H -1.16 3.90 1.79", "H -1.59 2.60 0.68", "H 0.00 3.37 0.59", "H -1.32 5.59 0.07", "H -2.75 4.61 -0.01", "H 1.65 1.96 1.70", "H 1.67 1.17 3.28", "H 2.39 0.38 1.88", "H 0.12 -0.64 2.41", "H -0.63 0.94 2.24", "O -2.76 -0.10 -1.06", "O 1.81 2.47 -1.07", "O -4.62 5.06 -1.09", "O -1.87 -2.68 -1.08", "O 0.96 5.07 -1.05", "O -3.68 2.44 -1.06", "Mo 1.27 -0.95 -2.24", "Mo -2.26 1.53 -2.20", "Mo -1.46 6.79 -2.27", "Mo 1.37 2.86 -4.42", "O -0.01 7.62 -1.09", "Mo -0.45 0.29 -4.46", "Mo -0.44 -3.59 -2.21", "Mo -2.27 -2.29 -4.43", "Mo -2.26 5.41 -4.44", "Mo -1.37 2.87 -4.45", "Mo -4.08 2.84 -4.43", "Mo 0.47 5.42 -4.40", "Mo -4.16 -0.91 -2.27", "Mo 2.30 4.10 -2.22", "Mo 3.20 1.53 -2.21", "Mo -5.99 4.21 -2.28", "O 2.71 -0.10 -1.06", "Mo -3.27 -3.48 -2.29"]}, "run_times": ["the ground state of a slab in VASP, in PBEsol and then RPBE and then r²SCAN (87 atoms): 3,944 s on 16 vCPUs (AMD EPYC).", "a core hole of a slab in VASP, in PBEsol and then RPBE and then r²SCAN, 9 runs (87 atoms): 2,154 to 4,510 s each on 16 vCPUs (AMD EPYC, Intel Xeon)."]}